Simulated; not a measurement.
{"material": "amorphous Al₄₈Si₂₄B₁₉Zr₉ oxide", "nominal_atomic_percent": {"Al": 18.01, "B": 7.13, "O": 62.48, "Si": 9.01, "Zr": 3.38}, "how_its_cells_were_made": "The learned potential PET-MAD-S 1.6 cooled 6 melts of about 100 atoms (starting temperature 3900 to 4500 K) at 110 to 120 K/ps, with its pressure corrected to DFT's, to 45% of their starting temperature, and then to 300 K in a few ps. VASP, in r²SCAN+rVV10 without spin, then relaxed each glass's atoms and volume at 0 K. Springs kept the hot anions from pairing. So fast a quench leaves more disorder than a real glass has, and the composition may really crystallise or unmix.", "cell": "Number 1 of 6. One cell's values scatter about the glass's.", "atoms_in_the_cell": {"Al": 17, "B": 7, "O": 60, "Si": 9, "Zr": 3}, "structure": {"method": "A learned potential's quench, last relaxed in r²SCAN+rVV10 by our DFT code.", "cubic_cell_side_angstrom": 10.613, "positions_angstrom": {"Al": [[2.43, 7.19, 2.72], [3.44, 0.05, 0.21], [8.29, 4.01, 2.75], [8.26, 4.68, 10.09], [0.4, 9.31, 3.67], [0.68, 9.37, 6.89], [6.2, 0.2, 1.44], [7.34, 1.11, 8.26], [9.78, 3.09, 7.82], [8.43, 8.95, 7.5], [3.85, 5.48, 8.19], [2.2, 2.52, 0.87], [6.37, 1.53, 4.2], [2.99, 8.7, 5.52], [7.54, 8.3, 0.15], [1.19, 4.49, 6.57], [5.79, 9.08, 6.89]], "B": [[10.04, 2.12, 1.04], [9.66, 6.8, 0.48], [8.46, 0.36, 0.12], [2.15, 0.32, 2.75], [3.97, 4.41, 0.83], [3.82, 2.4, 5.09], [9.88, 8.02, 9.17]], "O": [[7.97, 5.65, 2.97], [7.1, 10.2, 7.34], [2.54, 1.88, 5.46], [2.42, 5.41, 7.24], [6.34, 1.71, 0.69], [4.75, 9.95, 1.1], [3.43, 1.77, 7.72], [1.28, 0.29, 7.43], [9.34, 6.59, 5.07], [8.47, 0.52, 9.43], [1.0, 8.09, 2.6], [4.72, 5.5, 0.52], [3.72, 7.68, 1.56], [7.58, 9.99, 0.69], [0.54, 2.29, 0.36], [5.96, 7.71, 0.05], [3.06, 10.29, 3.48], [3.6, 1.73, 10.23], [9.19, 1.04, 1.02], [8.99, 3.38, 9.27], [7.36, 4.07, 0.92], [2.56, 5.49, 2.87], [9.69, 2.97, 2.15], [7.49, 5.77, 8.9], [7.85, 1.01, 4.88], [2.69, 9.52, 9.77], [6.48, 8.12, 3.25], [4.67, 3.48, 1.61], [2.48, 8.47, 7.28], [10.29, 8.26, 7.9], [4.72, 9.24, 5.52], [1.24, 4.17, 4.8], [10.53, 7.46, 10.19], [3.62, 7.06, 9.41], [3.37, 7.71, 4.13], [0.83, 0.47, 3.19], [3.8, 3.65, 4.49], [4.32, 3.97, 8.89], [9.32, 9.2, 3.76], [0.98, 2.88, 7.44], [9.48, 9.99, 6.48], [10.4, 1.49, 5.43], [4.99, 1.78, 5.22], [9.53, 5.49, 0.39], [7.5, 5.14, 6.3], [6.83, 2.88, 3.04], [8.64, 1.85, 7.19], [1.25, 9.11, 5.25], [1.93, 2.95, 2.75], [8.78, 7.61, 1.2], [4.84, 9.09, 8.3], [2.72, 4.15, 0.47], [5.86, 1.84, 8.64], [5.25, 6.11, 7.38], [2.43, 0.78, 1.47], [8.52, 8.4, 9.27], [5.95, 0.22, 3.15], [9.12, 3.86, 4.44], [7.17, 7.74, 6.98], [10.0, 4.6, 6.76]], "Si": [[3.37, 8.59, 8.66], [2.02, 1.61, 7.02], [8.95, 5.12, 5.54], [2.5, 4.18, 3.7], [6.85, 6.12, 7.45], [4.37, 2.38, 8.89], [4.52, 7.06, 0.28], [9.02, 0.84, 5.91], [6.22, 3.07, 1.49]], "Zr": [[0.2, 2.51, 3.85], [4.76, 9.02, 3.2], [8.36, 7.5, 3.41]]}}, "density": {"method": "The volume that VASP's r²SCAN+rVV10 gave after the learned potential's quench.", "known_error": "It was 4% from the measured density (root mean square) in 45 oxide glasses and dense films.", "g_per_cm3": 2.81}, "thermal_conductivity": {"method": "Calculated by the harmonic theory of Allen and Feldman, in r²SCAN+rVV10 without spin, by our plane-wave PAW DFT code. That relaxed the cell's atoms again at its volume, to 0.003 eV/Å, and found its force constants by perturbation theory, at 500 eV and Γ. They were interpolated to 4×4×4 wavevectors, with the long-ranged forces of the Born charges. A mode's diffusivity sums its couplings to the others by the heat flux, and we gave that sum's delta function a Gaussian's standard deviation of 1.6 meV, which is four spacings of the lower half of the modes. The modes have Bose–Einstein statistics, and the structure is frozen at every temperature. Anharmonicity, the long free paths of sound waves, any electrons' heat and a film's interfaces are left out.", "known_error": "It usually reads low, and it failed its check on films. For about 55 bulk oxide glasses at room temperature, it gave a median 0.8 of the measured value, and 0.65 to 1.1 for eight in ten. About a quarter of those were measured as diffusivities, which we multiplied by our own heat capacities. For 19 oxide and nitride films the median was 0.8 too, but that range was 0.5 to 1.6, and it predicted the changes between one laboratory's films no better than assuming none. In–Zn and In–Ga–Zn oxides read 0.45 to 0.75, and no oxide of Hf or Zr could be checked. Other temperatures are nearly unchecked, and the cold values can be much lower still, as Si₃N₄'s was at 100 K.", "at_300_k_w_per_m_k": 0.912, "along_x_y_and_z_at_300_k_w_per_m_k": [0.93, 0.896, 0.91], "by_temperature_w_per_m_k": {"100 K": 0.425, "150 K": 0.608, "200 K": 0.741, "250 K": 0.839, "300 K": 0.912, "400 K": 1.01, "500 K": 1.07, "600 K": 1.11}}, "dielectric_response": {"method": "Perturbation theory in r²SCAN+rVV10 by our DFT code, on a shifted 2×2×2 mesh, with the ions' part from the harmonic modes at Γ. One soft mode can dominate that part in a cell.", "known_error": "These weren't themselves checked against measurements. In 356 oxide cells both constants were a median 2% above those of a method in VASP, whose static constant erred by about 25% against measured oxides. That one was 1.6 to 1.8 times too high for five of nine films with much La or Zr, and only 0.4 to 0.6 of the four highest measured constants, those of Nb₂O₅, SrTa₂O₆, LaLuO₃ and a bismuth borate.", "electronic_dielectric_constant": 2.63, "static_dielectric_constant": 6.54, "mean_born_charges_e": {"Al": 2.76, "B": 2.22, "O": -1.76, "Si": 3.23, "Zr": 4.58}}, "run_times": ["r²SCAN+rVV10 relaxation, perturbation theory with a field and Allen–Feldman sums in our DFT code (96 atoms): 320 s on 16 vCPUs (AMD EPYC)."]}